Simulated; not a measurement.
{"formula": "Ta3Mn7FeAl", "space_group": "P3m1", "property": "magnetic moments under pressure", "method": {"name": "r²SCAN, from cells of slightly less and more volume with the shape and atoms relaxed, at 0 K", "program": "dft", "known_error": "In our tests of r²SCAN on three strongly magnetic metals, the net moment's fall with pressure was within 12% of the measured one in two of them, but three times too small in YFe₂, and in 29 crystals whose d ln m/d ln V was 1 or more, another meta-GGA found no magnetic order in half, and typically differed by a factor of two in the rest."}, "notes": ["r²SCAN can give V, Cr or Mn moments that are too large, or that the real metal lacks, and may then make it far too soft. In one test, on ten metals in which a third or more of the atoms were of those elements and had at least 1 μB, three bulk moduli were 24 to 43% below the measured ones, and the rest within 18%.", "The values leave out spin–orbit coupling.", "The remaining notes are on the crystal's structure and ground state.", "r²SCAN puts the magnetic metals Cr, Fe and Co too low in energy beside many of their compounds, so one that has been made can seem unstable, most of all where that element is among its competing phases.", "A non-collinear magnetic order, of which none was calculated, may be lower.", "r²SCAN can give a metal moments that are too large, or that the real one lacks, and can choose the wrong order."], "caution": "The crystal's structure or ground state is in some doubt; see the notes after the results.", "structure": {"cell": {"a": 4.866, "c": 7.928}, "sites": [["Ta", "1a", 0, 0, 0], ["Ta", "1a", 0, 0, 0.3698], ["Ta", "1b", "1/3", "2/3", 0.5077], ["Mn", "1c", "2/3", "1/3", 0.425], ["Mn", "3d", 0.4952, 0.5048, 0.1764], ["Mn", "3d", 0.8382, 0.1618, 0.6817], ["Fe", "1c", "2/3", "1/3", 0.9314], ["Al", "1b", "1/3", "2/3", 0.8725]], "relaxed_in": "r²SCAN", "starting_structure": "a calculated one, made by putting other elements into a structure from the Materials Project or the Crystallography Open Database and relaxing it with the learned potential PET-OMat"}, "values": {"log_moment_slope_with_log_volume": 2.49, "hydrostatic_bulk_modulus_GPa": 132}, "ground_state": {"method": "r²SCAN", "program": "dft", "energy_above_hull_meV_per_atom": 54, "magnetic_order": "antiferromagnetic"}, "notes_on_the_results": {"notes": ["With 2% less and more volume (steps of 0.02 in ln V), and the shape and atoms relaxed, in the same magnetic order, the pressure changes by +2.79 and −2.49 GPa, which is a bulk modulus of 132 GPa. Each 1% of volume changes a by 0.35% and c by 0.29%.", "The integral of the spin density's size, which is 1.73 μB per atom, changes by −5.04% when squeezed and by +4.91% when stretched, so d ln m/d ln V is 2.49.", "The remaining notes are on the crystal's structure and ground state.", "In its magnetic order, a distortion strains the crystal by up to 1.0% and shifts atoms by up to 0.04 Å, which is averaged out in the structure that is given."]}, "run_times": {"this_property": ["r²SCAN relaxation in a fixed cell, 7 runs (24 atoms, 294 k-points, spin-polarised): from 2.4 min (3 steps) to 5.0 min (7 steps) on 16 vCPUs (AMD EPYC), summing to 24 min."]}}